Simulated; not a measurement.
{"formula": "La3Ru2Cu2Ge4", "space_group": "Immm", "property": "orbital make-up of the electronic states", "method": {"name": "r²SCAN, with Löwdin's projections of the states", "program": "our DFT code", "known_error": "In our tests on 61 crystals, our DFT code and VASP agreed within 0.05 eV on a centre and 1 point on a share nine times in ten, but another choice of orbitals often changes a share by 10 to 60% of itself, and typically moves a centre by 0.1 eV, or by 0.3 for an early metal's d and 0.7 for a metal's p."}, "notes": ["Our DFT code projects the states on free atoms' orbitals, made orthogonal by Löwdin's method, and our own script averages over energy, so counts and shares are approximate.", "A shell's centre is the mean energy of the middle 80% of its filled states, over all its element's atoms, and its marks are the means around their 10% and 90% points. Its count includes its share of the bonds, so a formally empty shell has one too.", "Energies are from the Fermi level, and states are counted down to −12 eV, or −17 for La 5d, Ge 4s and Ge 4p. A shell may have gaps between its marks, so its centre is a mean and needn't be a level. Weight in a distant band can pull a mark far out, and the centre too.", "Densities of states are of both spins, and are converged to about 5%, except beside narrow peaks and in dips. Those at the Fermi level are averaged over about 0.1 eV, so beside a steep edge they take in its tail.", "The rest of the states lies in shells that aren't named, such as most elements' outer s, or in no orbital, as between the atoms. Most metals' empty p shells aren't projected on, so their neighbours' counts and shares take in part of that weight.", "The d shell of La is wide enough to take in part of the neighbours' states, so its weight in the filled states and at the Fermi level can be too high.", "The f shell of La is empty in the free atom, so its count is mixed in from other states, and its weight in the filled states and at the Fermi level depends much on the projection."], "values": {"filled_shells": {"La 5d": {"electrons_per_atom": 2.1, "centre_eV": -2.39, "lower_mark_eV": -7.3, "upper_mark_eV": -0.3}, "La 4f": {"electrons_per_atom": 0.2, "centre_eV": -1.75, "lower_mark_eV": -4.6, "upper_mark_eV": -0.3}, "Ru 4d": {"electrons_per_atom": 7.4, "centre_eV": -2.2, "lower_mark_eV": -4.5, "upper_mark_eV": -0.7}, "Cu 3d": {"electrons_per_atom": 9.7, "centre_eV": -3.32, "lower_mark_eV": -3.9, "upper_mark_eV": -2.5}, "Ge 4s": {"electrons_per_atom": 1.3, "centre_eV": -8.88, "lower_mark_eV": -9.8, "upper_mark_eV": -5.0}, "Ge 4p": {"electrons_per_atom": 3.0, "centre_eV": -2.82, "lower_mark_eV": -5.0, "upper_mark_eV": -0.7}}, "states_at_the_fermi_level_per_eV_per_atom": 0.45, "mean_states_per_eV_per_atom_in_ranges_from_the_fermi_level": {"−1.5 to 0 eV": 0.76, "−0.3 to 0 eV": 0.51, "0 to 0.3 eV": 0.51, "0 to 1.5 eV": 0.46}, "shares_at_the_fermi_level_percent": {"La 5d": 46, "Ru 4d": 19, "Ge 4p": 17, "Cu 3d": 3, "La 4f": 3, "Ge 4s": 1, "the rest": 10}, "states_at_the_fermi_level_per_eV_per_atom_of_its_element": {"La 5d": 0.76, "La 4f": 0.053, "Ru 4d": 0.47, "Cu 3d": 0.081, "Ge 4s": 0.017, "Ge 4p": 0.21}}, "structure": {"cell": {"a": 4.284, "b": 4.348, "c": 24.224}, "sites": [["La", "2a", 0, 0, 0], ["La", "4j", 0.5, 0, 0.1523], ["Ru", "4i", 0, 0, 0.2487], ["Cu", "4j", 0.5, 0, 0.4022], ["Ge", "4i", 0, 0, 0.4476], ["Ge", "4j", 0.5, 0, 0.2998]], "relaxed_in": "r²SCAN", "starting_structure": "a calculated one from the Open Quantum Materials Database"}, "ground_state": {"method": "r²SCAN", "program": "our DFT code", "energy_above_hull_meV_per_atom": 14, "magnetic_order": "none"}, "notes_on_the_results": {"notes": ["Within 1.5 eV of the Fermi level the density of states, per eV and atom and averaged over about 0.1 eV, is highest (1.09) at −1.45 eV. Within 1.5 eV of the Fermi level it is lowest (0.30) at +1.15 eV."]}, "run_times": {"this_property": ["Our DFT code, r²SCAN single point with density of states (11 atoms, 9×9×9 k-mesh, 16×16×16 k-mesh for the density of states): 85 s on 16 vCPUs (AMD EPYC)."]}}